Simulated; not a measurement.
{"formula": "AgGeF6", "space_group": "P-1", "property": "lattice thermal conductivity", "of": {"temperature_K": 600}, "method": {"name": "the phonons' Boltzmann equation with three-phonon, four-phonon and isotope scattering but none by spins, and wave-like tunnelling between branches, on forces from r²SCAN", "program": "The DFT code, phono3py 4.13 and FourPhonon 1.3, with our own scripts for the force constants", "known_error": "In our tests near 300 K, some in PBEsol, crystals that were too anharmonic for this method or had imaginary modes came out at 0.3 to 4 times the measured value."}, "notes": ["The crystal is taken as perfectly ordered, and any mixing of its elements on one kind of site, as in a solid solution, would usually lower the conductivity, and greatly if their masses differ widely.", "The forces are those of the antiferromagnetic state that was calculated, at 0 K. Heat that the spins carry is left out, and so is their scattering of phonons. That scattering would lower the lattice's part, above all where the spins are disordered. In our test at 300 K, MnF₂, MnO and MnTe, and NiO and Fe₂O₃ with a U, came out at 0.7 to 1.4 times their measured conductivities, but Cr₂O₃ at 3.4 times.", "An element's sites are numbered in the order in which the structure lists them.", "Wavevectors q are in the reciprocal axes of the conventional cell.", "The remaining notes are on the crystal's structure and ground state.", "r²SCAN can choose the wrong magnetic order, or give one to a crystal that really has none."], "caution": "Some of these results are doubtful; see the notes after them.", "structure": {"cell": {"a": 4.942, "b": 5.149, "c": 5.339, "alpha": 65.15, "beta": 89.24, "gamma": 60.14}, "sites": [["Ag", "1a", 0, 0, 0], ["Ge", "1f", 0.5, 0, 0.5], ["F", "2i", 0.1286, 0.1491, 0.2681], ["F", "2i", 0.2654, 0.1597, 0.7273], ["F", "2i", 0.4513, 0.398, 0.2927]], "relaxed_in": "r²SCAN", "starting_structure": "a calculated one, made by putting other elements into a structure from the Materials Project or the Crystallography Open Database and relaxing it with the learned potential PET-OMat"}, "values": {"conductivity_W_per_m_K": null}, "ground_state": {"method": "r²SCAN", "program": "dft", "energy_above_hull_meV_per_atom": 0, "magnetic_order": "antiferromagnetic"}, "notes_on_the_results": {"notes": ["Those differ slightly, which adds to the error of any difference between the runs, and can by itself fail a check.", "The conductivity isn't settled, since at 600 K the calculated widths of its phonons are on average 8.9% of their frequencies, and we trust this perturbation theory only up to 8%. Without four-phonon scattering, whose calculated rates are unsure once they are so high, the mean width would be 5.8%. The fitted force constants give no imaginary phonon.", "The solution itself came to 1.67 W/(m K), as a mean over directions. That and the figures below may be far off, and count as no values. In our tests, crystals that were too anharmonic mostly came out at 0.4 to 0.9 times their measured conductivities, but CuI at 4 times. The force constants were fitted to the forces in 86 randomly displaced supercells, with Born charges found by perturbation theory with PBEsol+U, on the crystal as relaxed in that, with a U of 5 eV on Ag.", "By direction, the solution came to 1.79 W/(m K) along a, 1.47 along b and 2.12 along c, and its principal values are 1.08, 1.76 and 2.16. The lowest lies 7° from the normal to a and c.", "The heat capacity is 3.03 MJ/(m³ K). In displacements as large as classical thermal motion's, the cubic forces are 26% of the harmonic ones. The strongest bonds set that figure, which says little of a loosely held atom. Over all the modes, most of which carry little heat, the phonons' widths are on average 8.9% of their frequencies, and would be 5.8% without four-phonon scattering. Four-phonon collisions make 32% of the scattering of those that carry the heat.", "Half of the heat is carried by phonons below 47 cm⁻¹, and nine tenths below 304, in a spectrum that reaches 705. Half is carried by free paths of over 4.8 nm, in modes that hold 1.6% of the heat capacity. Half is carried by phonons that are faster than 2.4 km/s, and half by those that live longer than 1.9 ps. These medians follow whichever modes still carry the heat, so more scattering can raise them.", "By frequency, in steps of 50 cm⁻¹ from zero, the shares of the heat are 54, 23, 5, 4, 2, 2, 1, 2, 1 and 1%, with 5% above 500. By branch, counted from the lowest at each wavevector, the first 6 carry 31, 28, 17, 2, 1 and 1%, and the other 18 together 20%.", "These are the 8 modes with the largest shares of the heat on this mesh of 1,331 wavevectors, each with its number of equivalent wavevectors, its frequency, speed and lifetime, and their joint share: branch 3 at q = (0, 0, 1/11), ×2, 25 cm⁻¹, 4.0 km/s, 14 ps, 1.9%; branch 2 at q = (1/11, 1/11, 0), ×2, 21 cm⁻¹, 4.0 km/s, 12 ps, 1.7%; branch 2 at q = (0, 1/11, 0), ×2, 11 cm⁻¹, 2.6 km/s, 28 ps, 1.6%; branch 1 at q = (0, 1/11, 1/11), ×2, 17 cm⁻¹, 3.6 km/s, 13 ps, 1.5%; branch 3 at q = (0, 1/11, 1/11), ×2, 24 cm⁻¹, 4.3 km/s, 8.4 ps, 1.4%; branch 1 at q = (1/11, 1/11, 0), ×2, 11 cm⁻¹, 3.5 km/s, 11 ps, 1.3%; branch 1 at q = (1/11, 0, 0), ×2, 17 cm⁻¹, 3.4 km/s, 12 ps, 1.3%; branch 3 at q = (1/11, 1/11, 0), ×2, 25 cm⁻¹, 4.2 km/s, 7.5 ps, 1.2%. The modes nearest Γ also stand for the longer waves that the mesh misses, so their shares, and those of the lowest frequencies, depend on the mesh. The four-phonon rates are sampled at random, so the lifetime and share of a mode that is scattered mostly that way can be far off.", "It would be 41% higher without four-phonon scattering, the same with one isotope of each element, and the same by relaxation times. Tunnelling between modes gives 27% of it, or 0.45 W/(m K), which is left out of the shares of the heat above. Our own correction for the longest sound waves, which phono3py's mesh samples poorly, gives 8% of the conductivity. In grains of 100 nm, whose walls scatter every phonon, it is 1.53 W/(m K), or 92% as much. That includes 0.45 W/(m K) of tunnelling, which was calculated again with the walls' scattering added to the modes' widths. Of the heat in those grains, tunnelling aside, half is carried below 51 cm⁻¹ and nine tenths below 344, and the lowest three branches carry 73%. With tunnelling, the conductivity within such a grain is 1.66 W/(m K) along a, 1.34 along b and 1.94 along c. Tunnelling isn't calculated again for the mean values without four-phonon scattering and with one isotope of each element, but is held at 0.45 W/(m K).", "By the fitted force constants, the lowest optical mode at Γ is 98 cm⁻¹, with 100% of its kinetic energy on F (52% on F1 and 31% on F3); and the lowest mode of the waves that double the cell, at q = (0, 1/2, 0), is 35 cm⁻¹, moving the atoms mostly along a, with 40% of its kinetic energy on Ag, 35% on F (13% on F1 and 12% on F2) and 25% on Ge. Under 40 cm⁻¹ the fit can be off by tens of cm⁻¹, and can hide a weak instability. A mode can be low because its atoms are heavy, so these shares needn't show which atom is held most loosely.", "At 600 K its phonons are strongly damped. Heat then also shifts their frequencies, which is left out, and can change the value by a third or more.", "A separate calculation of its harmonic spectrum, by frozen waves, found no imaginary mode at its own wavevectors.", "The remaining notes are on the crystal's structure and ground state.", "Without a U, the gap in r²SCAN of a compound with moments on an open d shell can be several times too narrow."]}, "run_times": {"this_property": ["Drawing of randomly displaced supercells: 2 s on 4 vCPUs (AMD EPYC).", "r²SCAN single point, 89 runs (spin-polarised): from 10 s (48 atoms, 2×2×2 k-mesh) to 3.2 min (80 atoms, 24 k-points) on 16 vCPUs, summing to 40 min.", "r²SCAN single point (80 atoms, 6 k-points, spin-polarised): 2.1 min on 16 vCPUs (AMD EPYC).", "PBEsol+U single point, 4 runs (16 atoms, spin-polarised): from 9 s (32 k-points, light settings) to 15 s (60 k-points) on 4 vCPUs (AMD EPYC), summing to 50 s.", "PBEsol+U search for the lowest filling of the orbitals, 2 runs (16 atoms, spin-polarised, light settings): 5 s (12 k-points) and 7 s (18 k-points) on 4 vCPUs (AMD EPYC).", "PBEsol+U relaxation, 2 runs (16 atoms, spin-polarised): 18 s (196 k-points, 2 steps) and 20 s (60 k-points, 10 steps) on 16 vCPUs (AMD EPYC).", "PBEsol+U single point with band energies, 3 runs (16 atoms, 196 k-points, spin-polarised): from 12 s (bands at 15 k-points) to 25 s (bands at 89 k-points) on 16 vCPUs (AMD EPYC), summing to 61 s.", "PBEsol+U DFPT permittivity and Born charges with their ground state (16 atoms, 80 k-points, further k-points of its own for the field's response, spin-polarised): 35 s on 16 vCPUs (AMD EPYC).", "phono3py and FourPhonon, phonon Boltzmann transport with three-phonon scattering and randomly sampled four-phonon processes, after a fit of force constants to given forces (8 atoms, 1,331 three-phonon q-points): 8.0 min on 16 vCPUs (AMD EPYC).", "Together these used 14 vCPU-hours."]}}